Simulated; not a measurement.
{"formula": "Li3Ce2AgS6", "space_group": "C2/m", "property": "effective masses", "method": {"name": "r²SCAN without spin–orbit coupling or phonons, as the bare bands' conductivity masses, averaged over each edge's carriers at 300 K", "program": "The DFT code and BoltzTraP2 26.3.1"}, "notes": ["A carrier's mass is the harmonic mean over directions.", "The distance to the next band is the least at one k-point, among the states within 0.1 eV of the edge.", "Values are capped at 50 mₑ. A heavier mass is only rough, and the interpolation's noise can make it far too light.", "Coordinates of k are in the reciprocal axes of the conventional cell.", "The remaining notes are on the crystal's structure and ground state.", "r²SCAN leaves the 4f electron of trivalent Ce at the Fermi level, which can make an insulator a metal. A partly filled 4f shell has several states in r²SCAN, and a calculation can end in one that is up to 0.1 eV per atom above the lowest.", "r²SCAN puts Cu's and Ag's filled d levels too high, so such a compound's gap is typically 0.6 to 1.1 eV too narrow, and can close."], "caution": "Some of these results are doubtful; see the notes after them.", "structure": {"cell": {"a": 16.544, "b": 3.998, "c": 7.593, "beta": 104.33}, "sites": [["Li", "2a", 0, 0, 0], ["Li", "4i", 0.3377, 0, 0.678], ["Ag", "2c", 0, 0, 0.5], ["Ce", "4i", 0.3461, 0, 0.1936], ["S", "4i", 0.1687, 0, 0.0693], ["S", "4i", 0.1708, 0, 0.5767], ["S", "4i", 0.4943, 0, 0.7541]], "relaxed_in": "r²SCAN", "starting_structure": "a calculated one from the Alexandria database"}, "values": {"electron_mass_mₑ": 36, "electron_masses_by_direction_mₑ": {"along b": 13, "at 3° from c": "over 50", "at 3° from the normal to the bc plane": "over 50"}, "electron_density_of_states_mass_mₑ": 35, "effective_density_of_conduction_states_at_300_K_per_cm3": 5.1e+21, "conduction_bottom_at": "near k = (0, 0.43, 0)", "distance_to_the_next_conduction_band_eV": 0.0, "hole_mass_mₑ": 0.86, "hole_masses_by_direction_mₑ": {"along c": 0.38, "along b": 1.2, "normal to the bc plane": "over 50"}, "hole_density_of_states_mass_mₑ": 2.3, "effective_density_of_valence_states_at_300_K_per_cm3": 8.9e+19, "valence_top_at": "zone-boundary point k = (0.5, 0.5, 0)", "distance_to_the_next_valence_band_eV": 0.5}, "ground_state": {"method": "r²SCAN", "program": "dft", "energy_above_hull_meV_per_atom": 37, "magnetic_order": "none"}, "notes_on_the_results": {"notes": ["The conduction band comes within 0.02 eV of its bottom at the zone-boundary point k = (0.5, 0.5, 0) too.", "Electrons, whose edge lies at a point near k = (0, 0.43, 0): 13.4 mₑ along b, 120 at 3° from c and 770 at 3° from the normal to the bc plane, with a harmonic mean of 35.6. Their band comes within 0.02 eV of that edge at the zone-boundary point k = (0.5, 0.5, 0), where the gap counts as direct. Their density-of-states mass, with all bands and valleys, is 34.8 mₑ. At the edge's own wavevector, the next band lies 0.02 eV higher. Among the states within 0.1 eV of the edge, that vertical distance falls to zero.", "Holes, whose edge lies at the zone-boundary point k = (0.5, 0.5, 0): 0.38 mₑ along c, 1.21 along b and 7800 normal to the bc plane, with a harmonic mean of 0.86. Their density-of-states mass, with all bands and valleys, is 2.32 mₑ. At the edge's own wavevector, the next band lies 0.71 eV lower. Among the states within 0.1 eV of the edge, that vertical distance falls to about 0.50 eV.", "The gap of these bands, 0.36 eV, is well under HSE06's with spin–orbit coupling, 1.02, so their edges may be other states than the real ones, or have other shapes.", "The conduction band may be cerium's 4f, which r²SCAN misplaces.", "The interpolation failed our checks on a uniform k-mesh of 240 points, so these masses are from one of 600, with any finer points near the band edges.", "The remaining notes are on the crystal's structure and ground state.", "Its Ce comes out tetravalent, with no moment, which is doubtful in a compound without N, O, F or Cl: in our tests Ce was trivalent in all 30 such compounds that had a gap and a measured structure, though most of their formulas ask for that. So the real crystal, if it exists, may have moments on Ce, and then a narrower gap or none, whatever the method's usual error."], "on_the_method": {"known_error": "We have no test on bands as narrow as its electrons', whose masses depend strongly on the functional, and whose real carriers often hop as small polarons."}}, "run_times": {"this_property": ["r²SCAN single point with band energies, 10 runs (12 atoms, 96 k-points): from 6 s (bands at 168 k-points) to 25 s (bands at 745 k-points) on 16 vCPUs, summing to 2.6 min.", "r²SCAN single point with band energies, 2 runs (12 atoms, 96 k-points): 7 s (bands at 2 k-points) and 18 s (bands at 1 k-point) on 4 vCPUs.", "BoltzTraP2, band interpolation and Boltzmann transport, 2 runs (12 atoms, 14 bands): 10 s (570 irreducible k-points) and 31 s (1,655 irreducible k-points) on 4 vCPUs (Intel Xeon).", "Together these used 46 vCPU-minutes."]}}